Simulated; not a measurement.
{"formula": "Sr3Mg2Cu2As4", "space_group": "P-3m1", "property": "point defect", "of": {"defect": "Fe on Mg's site"}, "method": {"name": "r²SCAN supercell at one k-point, searched from several starting structures in PBEsol, corrected for its size, and set against HSE06's band edges", "program": "VASP 6.6.1, with our DFT code for the band edges and the permittivity, and pydefect 0.10.1 for the correction", "known_error": "Twenty-nine levels of Ti to Cu, nearly all in tetrahedral semiconductors, were 0.2 eV from measured ones on average, but both in gaps of over 3.5 eV were 0.8 too high; formation energies were 0.5 eV off for Schottky and Frenkel pairs, nearly all in halides, and a like calculation of neutral oxygen vacancies was 0.8 eV off."}, "notes": ["Charges from +2 to −2 were calculated, in a supercell of 77 atoms whose images lie 11.4 Å apart. There, at one mean-value k-point, away from Γ, VASP relaxed 25 defect structures with PBEsol, and then, with r²SCAN, the best at each charge that the defect held. A relaxation stops, often at its first step in the second functional, once it is predicted to gain under 4 meV more in the first or 8 meV in the second, and that gain is counted. One that runs out of steps may have up to 50 meV left. The size correction (after Kumagai and Oba) uses a static permittivity of 15.8 to 16.1 by axis.", "Where Fe has a partly filled d or f shell, its levels are less sure, since r²SCAN misplaces such a shell.", "An electron that might trap itself beside it wasn't sought. Only the nearest neighbours are listed, so longer bonds may be left out."], "caution": "Some of these results are doubtful; see the notes after them.", "values": {"host_band_gap_eV": 1.0, "stable_charges": [0, -1], "transition_levels": [{"charges": "0/-1", "above_valence_band_eV": 0.55, "below_conduction_band_eV": 0.44}], "formation_energy_with_fermi_level_at_valence_band_top_eV": {"+1": 0.78, "0": 0.61, "-1": 1.16}, "formation_energy_with_fermi_level_in_mid_gap_eV": 0.61, "growth_for_these_energies": {"favours_the_defect": "most", "chemical_potentials_from_elements_at_0_K_eV": {"Fe": 0.0, "Mg": -1.3}, "in_equilibrium_with": ["the phases into which the crystal would decompose, in its place", "solid SrMg₂As₂ from the Materials Project", "solid SrFe₂As₂ from the Materials Project"]}, "unpaired_electrons": {"0": 4, "-1": 3}, "capture_of_a_carrier": {"charge_before": -1, "captures": "hole", "zero_phonon_line_eV": 0.55, "relaxation_energy_eV": 0.32, "mean_phonon_energy_meV": 13, "huang_rhys_factor": 25.1, "classical_barrier_to_nonradiative_capture_eV": 0.04, "emission_peak_if_radiative_eV": null, "emission_width_at_300_K_eV": null}}, "structure": {"cell": {"a": 4.317, "c": 15.979}, "sites": [["Sr", "1a", 0, 0, 0], ["Sr", "2c", 0, 0, 0.265], ["Mg", "2d", "1/3", "2/3", 0.4405], ["Cu", "2d", "1/3", "2/3", 0.867], ["As", "2d", "1/3", "2/3", 0.1325], ["As", "2d", "1/3", "2/3", 0.6113]], "relaxed_in": "r²SCAN", "starting_structure": "a calculated one from the Alexandria database"}, "ground_state": {"method": "r²SCAN", "program": "our DFT code", "energy_above_hull_meV_per_atom": 7, "magnetic_order": "none"}, "notes_on_the_results": {"notes": ["Aligned by the mean electrostatic potential, HSE06's valence-band top lies 0.31 eV below r²SCAN's, and its conduction-band bottom 0.11 eV above r²SCAN's, whose gap is 0.58 eV with the supercell's settings. Unless it is said below, a deep level stays put while those edges move, so its depth changes by that edge's shift.", "No positive state was found to be stable in the gap (though the crossing (+1/0) lies only 0.17 eV inside the valence band).", "At a charge of 0, with four unpaired electrons and 94% of the atoms' spin on one Fe, it has 4 As at 2.56 to 2.65 Å and 3 Mg at 3.04 to 3.11 Å, where Mg had 4 As at 2.63 to 2.73 Å and 3 Mg at 3.14 Å. At a charge of −1, with three unpaired electrons and 98% of the atoms' spin on one Fe, it has 4 As at 2.59 to 2.75 Å and 3 Mg at 3.00 Å, where Mg had 4 As at 2.63 to 2.73 Å and 3 Mg at 3.14 Å.", "These energies put the crystal 7 meV per atom above its competing phases of other formulas, which is within the functional's error, so it is taken as level with them, which narrows the chemical potentials' range or fixes them.", "At a charge of −1 the defect can capture a hole from the valence-band top, which frees 0.55 eV. The atoms then move, by 1.8 amu^½ Å in mass-weighted distance, and give 0.32 eV to phonons, so the emission peaks at 0.23 eV. Of that relaxation, 0.03 eV is the correction for the cell's size, mostly for the ions' polarisation beyond it. The motion and its forces are only those within the cell. By the forces that set off that motion, the phonons' mean energy is 13 meV, and so the Huang–Rhys factor is 25. That makes the band 0.15 eV wide at half its height in the cold, and 0.31 eV at 300 K. The two states' parabolas cross 0.04 eV up, which is the classical barrier to capture without light. Any error in HSE06's gap passes into these energies. Stiff modes rule the phonons' mean energy, so the Huang–Rhys factor is a lower bound. This isn't the light of a transition within Fe's own d or f shells, which wasn't calculated. By these energies so much of what the capture frees goes to phonons that it would hardly give light, so its peak and width are only for information. In our tests in GaN, this method's emission peaks were 0.15 to 0.9 eV too low.", "With the Fermi level at the valence-band top, the formation energy is 3.00 eV at a charge of +2. By these runs that charge is never stable, and in a larger cell the defect may not keep it.", "The remaining notes are on the crystal's structure and ground state.", "At its size, the gap in r²SCAN is typically 20 to 40% too narrow, by our tests, and can be under half the real one."]}, "run_times": {"this_property": ["Our DFT code, r²SCAN single point (11 atoms, 54 k-points): 9 s on 4 vCPUs (AMD EPYC).", "Our DFT code, HSE06 single point with band energies, 2 runs (11 atoms, 98 k-points, bands at 1 k-point): 71 to 73 s each on 16 vCPUs (AMD EPYC).", "Our DFT code, r²SCAN single point with band energies (11 atoms, 98 k-points, bands at 4 k-points): 9 s on 4 vCPUs (AMD EPYC).", "Our DFT code, r²SCAN DFPT Γ-point phonons, permittivity and Born charges with their ground state (11 atoms, 98 k-points, 242-point k-mesh for the density and further k-points of its own for the field's response): 2.4 min on 16 vCPUs (AMD EPYC).", "pydefect, finite-size charge corrections, 26 runs: 2 to 3 s each on 4 vCPUs (AMD EPYC), summing to 66 s.", "Its runs, timed or not, include those on the perfect crystal, and any on an element, but not those behind its hull of competing phases."]}}